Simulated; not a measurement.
{"formula": "Lu3TaO7", "space_group": "C222_1", "property": "Bader charges", "method": {"name": "r²SCAN, with Bader's analysis of the density", "program": "our DFT code", "known_error": "In our tests on over 100 crystals, our DFT code's and VASP's mean charges of an element differed by 0.01 e in the median, and by about 0.3 e at most, in perchlorates, where our DFT code's match a calculation with all the electrons."}, "notes": ["Sites are numbered by element in the order of the structure's list, and are given only where an element's atoms differ by 0.05 e or more.", "A Bader charge is not an oxidation state: in a salt it's usually smaller, and in an alloy it also counts how the atoms share the space.", "Our own script averages the atoms' charges, and gives any maximum of the density on a bond between two like atoms of a non-metal or metalloid to those atoms.", "The values leave out spin–orbit coupling.", "The remaining notes are on the crystal's structure and ground state.", "In a wide-gap oxide of Ti, V, Nb, Ta, Mo or W, the gap in r²SCAN is typically 0 to 15% below the measured edge of absorption, by our tests.", "With spin–orbit coupling a gap in r²SCAN is usually too narrow, so it needn't be nearer the real one than the gap without."], "structure": {"cell": {"a": 7.437, "b": 10.326, "c": 7.306}, "sites": [["Lu", "4a", 0.0393, 0, 0], ["Lu", "8c", 0.2321, 0.2675, 0.7595], ["Ta", "4a", 0.5028, 0, 0], ["O", "4b", 0, 0.1291, 0.25], ["O", "4b", 0, 0.5727, 0.25], ["O", "4b", 0, 0.8596, 0.25], ["O", "8c", 0.1794, 0.3698, 0.0477], ["O", "8c", 0.2075, 0.3763, 0.475]], "relaxed_in": "r²SCAN", "starting_structure": "a calculated one from the Materials Project"}, "values": {"mean_charges_e": {"Lu": 2.23, "Ta": 3.04, "O": -1.39}, "charges_of_unlike_sites_e": {"O1": -1.47, "O2": -1.36, "O3": -1.43, "O4": -1.34, "O5": -1.39}, "mean_basin_volumes_Å3": {"Lu": 12.0, "Ta": 8.9, "O": 13.6}}, "ground_state": {"method": "r²SCAN", "program": "our DFT code", "energy_above_hull_meV_per_atom": 14, "magnetic_order": "none"}, "notes_on_the_results": {"notes": ["The remaining notes are on the crystal's structure and ground state.", "Another structure of this formula, one built by analogy with a form of Er₃TaO₇, in space group P-1, lies 6 meV per atom below the crystal."]}, "run_times": {"this_property": ["Our DFT code, r²SCAN single point with Bader charges (22 atoms, 144 k-points): 49 s on 4 vCPUs (AMD EPYC)."]}}